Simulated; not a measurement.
{"formula": "K2Ni3S4", "space_group": "Fddd", "property": "lattice thermal conductivity", "of": {"temperature_K": 600}, "method": {"name": "the phonons' Boltzmann equation with three-phonon, four-phonon and isotope scattering, and wave-like tunnelling between branches, on forces from r²SCAN", "program": "The DFT code, phono3py 4.13 and FourPhonon 1.3, with our own scripts for the force constants", "known_error": "In our tests near 300 K, some in PBEsol, crystals that were too anharmonic for this method or had imaginary modes came out at 0.3 to 4 times the measured value."}, "notes": ["An element's sites are numbered in the order in which the structure lists them.", "Wavevectors q are in the reciprocal axes of the conventional cell."], "caution": "Some of these results are doubtful; see the notes after them.", "structure": {"origin_choice": 2, "cell": {"a": 5.717, "b": 10.016, "c": 26.219}, "sites": [["K", "16g", 0.125, 0.125, 0.5458], ["Ni", "8a", 0.125, 0.125, 0.125], ["Ni", "16g", 0.125, 0.125, 0.3744], ["S", "32h", 0.121, 0.2912, 0.0699]], "relaxed_in": "r²SCAN", "starting_structure": "a measured one from the Crystallography Open Database"}, "values": {"conductivity_W_per_m_K": null}, "ground_state": {"method": "r²SCAN", "program": "dft", "energy_above_hull_meV_per_atom": 0, "magnetic_order": "none"}, "notes_on_the_results": {"notes": ["The conductivity isn't settled, since in displacements as large as thermal motion's at 600 K the cubic forces are 30.1% of the harmonic ones, and we trust force constants of the lattice at rest only up to 30%. Its phonons' widths are on average 4.4% of their frequencies. The fitted force constants give no imaginary phonon.", "The solution itself came to 1.10 W/(m K), as a mean over directions. That and the figures below may be far off, and count as no values. In our tests, crystals that were too anharmonic mostly came out at 0.4 to 0.9 times their measured conductivities, but CuI at 4 times. The force constants were fitted to the forces in 78 randomly displaced supercells, with Born charges found by perturbation theory with r²SCAN.", "By direction, the solution came to 1.51 W/(m K) along a, 1.55 along b and 0.25 along c.", "The heat capacity is 1.94 MJ/(m³ K). In displacements as large as classical thermal motion's, the cubic forces are 30% of the harmonic ones. The strongest bonds set that figure, which says little of a loosely held atom. Over all the modes, most of which carry little heat, the phonons' widths are on average 4.4% of their frequencies, and would be 2.1% without four-phonon scattering. Four-phonon collisions make 28% of the scattering of those that carry the heat.", "Half of the heat is carried by phonons below 62 cm⁻¹, and nine tenths below 176, in a spectrum that reaches 380. Half is carried by free paths of over 3.3 nm, in modes that hold 3.9% of the heat capacity. Half is carried by phonons that are faster than 2.0 km/s, and half by those that live longer than 1.8 ps. These medians follow whichever modes still carry the heat, so more scattering can raise them. Those figures are of the mean over directions. In the worst one, half of the heat is carried by modes that hold 0.17% of the heat capacity, and the carriers' velocities have a median component that way of 1.5 km/s, and their lifetimes a median of 4.9 ps. In the best, those are 2.6%, 1.7 km/s and 1.7 ps.", "By frequency, in steps of 50 cm⁻¹ from zero, the shares of the heat are 33, 29, 18, 12, 2 and 2%, with 4% above 300. By branch, counted from the lowest at each wavevector, the first 6 carry 9, 11, 8, 13, 13 and 7%, and the other 48 together 40%.", "These are the 8 modes with the largest shares of the heat on this mesh of 420 wavevectors, each with its number of equivalent wavevectors, its frequency, speed and lifetime, and their joint share: branch 5 at q = (1/7, 1/5, 1/3), ×8, 50 cm⁻¹, 4.3 km/s, 4.4 ps, 2.9%; branch 4 at q = (1/7, 0, 1/3), ×4, 40 cm⁻¹, 4.3 km/s, 4.7 ps, 2.0%; branch 4 at q = (1/7, 0, 0), ×2, 39 cm⁻¹, 4.5 km/s, 6.3 ps, 1.8%; branch 5 at q = (1/7, 1/5, 2/3), ×8, 51 cm⁻¹, 4.0 km/s, 3.2 ps, 1.5%; branch 4 at q = (0, 1/5, 1/3), ×4, 33 cm⁻¹, 4.2 km/s, 4.3 ps, 1.3%; branch 5 at q = (1/7, 1/5, 0), ×4, 50 cm⁻¹, 3.9 km/s, 4.0 ps, 1.2%; branch 4 at q = (0, 1/5, 0), ×2, 31 cm⁻¹, 4.6 km/s, 4.9 ps, 1.1%; branch 3 at q = (0, 0, 1/3), ×2, 13 cm⁻¹, 3.0 km/s, 22 ps, 1.1%. The modes nearest Γ also stand for the longer waves that the mesh misses, so their shares, and those of the lowest frequencies, depend on the mesh. The four-phonon rates are sampled at random, so the lifetime and share of a mode that is scattered mostly that way can be far off.", "It would be 43% higher without four-phonon scattering, 1% higher with one isotope of each element, and the same by relaxation times. Tunnelling between modes gives 17% of it, or 0.19 W/(m K), which is left out of the shares of the heat above. Our own correction for the longest sound waves, which phono3py's mesh samples poorly, gives 6% of the conductivity. In grains of 100 nm, whose walls scatter every phonon, it is 1.04 W/(m K), or 95% as much. That includes 0.19 W/(m K) of tunnelling, which was calculated again with the walls' scattering added to the modes' widths. Of the heat in those grains, tunnelling aside, half is carried below 64 cm⁻¹ and nine tenths below 186, and the lowest three branches carry 27%. With tunnelling, the conductivity within such a grain is 1.42 W/(m K) along a, 1.47 along b and 0.23 along c. Tunnelling isn't calculated again for the mean values without four-phonon scattering and with one isotope of each element, but is held at 0.19 W/(m K).", "By the fitted force constants, the lowest optical mode at Γ is 26 cm⁻¹, moving the atoms mostly along a, with 47% of its kinetic energy on Ni (31% on Ni2 and 16% on Ni1), 33% on S and 21% on K; and the lowest mode of the waves that double the cell, at the zone-boundary point q = (0, 0, 1), is 16 cm⁻¹, with 46% of its kinetic energy on Ni (31% on Ni2 and 15% on Ni1), 33% on S and 21% on K. Under 40 cm⁻¹ the fit can be off by tens of cm⁻¹, and can hide a weak instability. A mode can be low because its atoms are heavy, so these shares needn't show which atom is held most loosely.", "At 600 K its phonons are strongly damped. Heat then also shifts their frequencies, which is left out, and can change the value by a third or more.", "A separate calculation of its harmonic spectrum, by frozen waves, found no imaginary mode at its own wavevectors.", "The remaining notes are on the crystal's structure and ground state.", "At its size, the gap in r²SCAN is typically 20 to 40% too narrow, by our tests, and can be under half the real one."]}, "run_times": {"this_property": ["Drawing of randomly displaced supercells: 2 s on 4 vCPUs (AMD EPYC).", "r²SCAN single point, 82 runs: from 12 s (54 atoms, 2×2×2 k-mesh) to 45 s (90 atoms, 2×2×2 k-mesh) on 16 vCPUs (AMD EPYC), summing to 31 min.", "r²SCAN DFPT permittivity and Born charges with their ground state (18 atoms, 72 k-points, further k-points of its own for the field's response): 27 s on 16 vCPUs (AMD EPYC).", "phono3py and FourPhonon, phonon Boltzmann transport with three-phonon scattering and randomly sampled four-phonon processes, after a fit of force constants to given forces (18 atoms, 420 three-phonon q-points): 4.5 min on 16 vCPUs (AMD EPYC).", "Together these used 9.4 vCPU-hours."]}}